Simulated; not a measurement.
{"material": "amorphous SiO₂/largely crystalline HfO₂ with an oxide layer of 50% Hg and 50% Zr", "family": "dipole layers between amorphous silica and largely crystalline hafnia", "design": {"dopant": "Zr", "codopant": "Hg", "share": 50}, "added_cations_1e14_per_cm2": {"Hg": 3.63, "Zr": 3.63}, "method": "Learned potentials made this structure. NEP89 quenched the two films, and PET-MAD relaxed them, and then, with every mass set to 25 u, melted the middle of the stack at 5000 K, held it at 3200 K for 4.5 ps, cooled it to 1400 K in 9 ps and then to 100 K, and relaxed it. r²SCAN at 500 eV (PAW, Γ point, dipole correction) then relaxed it for up to 12 steps, towards 0.12 eV/Å. Atoms tagged 0 stayed where the potentials put them, and those tagged 2 moved as one body. The undoped stacks' and crystalline oxides' values were calculated beforehand in the DFT code, with the same PAW files. A threshold shift is the vacuum step of a blank, which is the same stack with a layer of HfO₂, less this stack's.", "check_against_measurements": "This method missed its check: for six elements, differences between mean shifts were 0.32 V off, where 0.25 was allowed and predicting no change gives 0.44. That supports a large change's direction, and not its size. The other quantities are unchecked. No measured shift was compared for Hg. No measured shift was compared for Zr.", "limits": "There is no silicon channel, gate metal or fixed charge, and the layer was put at the interface by hand. The potentials have no explicit long-range electrostatics. PET-MAD's energies favour large dipoles more than r²SCAN's do, so it probably exaggerates differences between layers. The slab's free faces can set its gap. The melt's height is fixed by an assumed volume for each oxide, which the added thickness mostly repeats.", "note": "This is one small glass. Its step scatters from glass to glass by 0.6 to 1.2 V, depending on the layer, so only the mean of many is a prediction. A state's shares are as the DFT code divides it among the atoms, and another division would give other shares.", "zero_of_the_shifts": "The blank only adds HfO₂ to HfO₂, which should shift nothing, yet its vacuum step lies 0.26 ± 0.05 V from that of the stack with no layer, for an unknown cause. So the zero of these shifts is unsure by about that much, and those from the blank were mostly more negative than the measured ones.", "r2SCAN": {"vacuum_step_hafnia_less_silica_eV": -1.01, "slab_gap_eV": 2.843, "highest_filled_state_shares": {"Si": 0.0, "O": 0.95, "Hf": 0.05, "Zr": 0.0, "Hg": 0.0}, "lowest_empty_state_shares": {"Si": 0.02, "O": 0.51, "Hf": 0.05, "Zr": 0.01, "Hg": 0.41}, "threshold_shift_V": -0.785, "largest_force_left_eV_per_angstrom": 1.891, "dopants": {"Hg": {"effective_coordination_number": 1.77, "oxygen_bond_angstrom": 2.06, "share_of_its_oxygens_on_Si": 0.67, "share_of_its_oxygens_on_Hf": 0.5}, "Zr": {"effective_coordination_number": 4.95, "oxygen_bond_angstrom": 2.044, "share_of_its_oxygens_on_Si": 0.42, "share_of_its_oxygens_on_Hf": 0.68}}, "Si_O_Si_bridges": 40, "oxygens_on_one_Si": 15, "O_O_bonds": 1}, "structure_from_the_learned_potentials": {"cell_angstrom": [10.5, 10.5, 29.0], "elements": "Si O O Si O O Si O O O O O O O O O O O Si Si O Si O O O O Si Si O O Si O O Si Si O Si O Si Si O O O O Si Si O O O O O O O Si Si O O O Si Si Si O O Si O O O Si O O O Si O O O O Hf O O O O Hf O O O O Hf O O O O O O Hf O Hf O O Hf O O O O Hf Hf Hf Hf Hf O Hf Hf Hf Hf O Hf Hf Hf O Hf O O O O Hf O Hf O O O O O O O O O O Hf O O Hf O Hf O O O O O O Zr Zr Hg Hg O O O O Zr O Hg Zr O O O Hg", "tags": "00100110100011011001000010011011101100100111100001101101110010010111010111121121111211222212122221221222112121112122112211122111221212221122211211111111111111111111", "positions_angstrom": [[9.808, 4.388, 5.994], [6.827, 3.411, 7.788], [10.227, 7.494, 11.763], [0.954, 9.727, 6.441], [6.502, 7.398, 5.445], [4.831, 6.681, 9.931], [2.932, 4.467, 9.179], [2.878, 5.903, 8.35], [8.442, 7.418, 9.806], [0.759, 0.532, 5.456], [5.803, 4.938, 5.997], [9.678, 7.114, 7.449], [3.631, 0.554, 14.441], [0.986, 0.098, 14.031], [9.866, 4.404, 7.608], [3.458, 8.593, 9.102], [1.392, 2.483, 13.159], [4.779, 7.23, 7.282], [6.358, 0.833, 6.429], [9.795, 0.149, 17.25], [8.28, 4.0, 5.6], [10.03, 7.358, 5.886], [0.396, 3.266, 5.501], [7.738, 0.859, 7.328], [6.062, 4.438, 10.277], [0.888, 8.255, 5.76], [6.811, 3.658, 6.191], [2.36, 10.009, 14.637], [5.39, 10.096, 10.454], [4.859, 0.7, 7.145], [10.314, 4.091, 9.171], [5.127, 5.57, 12.502], [10.364, 0.939, 11.688], [3.263, 0.778, 7.58], [5.809, 3.426, 9.048], [3.393, 4.711, 10.724], [3.914, 7.117, 8.625], [10.159, 9.804, 7.463], [2.581, 7.142, 14.613], [6.037, 6.415, 6.64], [4.265, 3.652, 8.606], [1.074, 3.677, 16.053], [5.952, 1.927, 9.603], [1.452, 3.803, 9.121], [4.894, 5.4, 10.943], [0.844, 1.93, 6.306], [7.196, 6.24, 7.799], [6.655, 10.052, 5.448], [10.175, 5.834, 5.319], [2.539, 8.591, 13.865], [10.024, 5.392, 10.068], [2.39, 1.992, 6.869], [2.907, 9.818, 11.388], [0.254, 1.342, 13.246], [7.415, 8.677, 5.842], [9.104, 0.322, 9.534], [9.52, 2.862, 9.974], [3.3, 0.71, 9.192], [9.21, 0.554, 7.975], [8.287, 7.394, 8.217], [9.186, 1.431, 10.705], [6.299, 2.237, 5.584], [8.869, 8.301, 5.198], [3.777, 9.888, 10.049], [10.222, 1.77, 7.506], [8.244, 5.873, 12.096], [2.56, 5.85, 13.598], [6.143, 1.0, 10.873], [7.6, 8.695, 7.485], [9.33, 1.747, 13.863], [2.43, 9.941, 7.109], [9.215, 6.511, 10.981], [6.137, 0.159, 20.173], [8.405, 10.418, 18.089], [6.384, 9.869, 15.586], [6.29, 9.103, 23.791], [6.729, 3.634, 16.769], [3.692, 1.722, 17.394], [2.792, 9.106, 23.793], [2.678, 9.766, 16.224], [7.679, 1.194, 11.383], [1.168, 6.216, 19.259], [10.496, 5.578, 17.66], [4.537, 6.7, 21.788], [5.974, 1.976, 15.756], [6.232, 5.258, 20.144], [4.535, 2.702, 23.364], [9.788, 6.664, 23.749], [1.039, 9.425, 21.979], [2.788, 3.851, 23.802], [1.314, 6.994, 15.554], [6.286, 1.409, 23.735], [0.692, 0.231, 18.159], [2.789, 0.04, 22.259], [1.031, 1.454, 21.779], [6.291, 0.04, 22.262], [4.534, 1.45, 21.779], [8.832, 6.906, 15.082], [9.79, 0.044, 22.265], [9.79, 9.108, 23.797], [9.828, 5.673, 20.15], [4.54, 9.423, 21.973], [8.039, 1.453, 21.783], [4.54, 7.956, 23.369], [0.74, 1.6, 19.7], [7.961, 1.151, 19.57], [1.036, 2.702, 23.369], [2.837, 3.626, 17.189], [6.283, 3.851, 23.792], [9.856, 3.626, 17.409], [7.932, 6.204, 19.516], [4.738, 0.484, 16.211], [8.041, 7.956, 23.37], [7.946, 4.514, 18.156], [6.287, 5.291, 22.268], [2.787, 5.292, 22.275], [4.451, 5.372, 19.077], [9.935, 9.38, 16.272], [1.039, 7.958, 23.374], [9.787, 1.412, 23.74], [6.97, 7.969, 19.885], [2.787, 5.535, 20.268], [5.043, 7.143, 18.368], [9.789, 5.294, 22.276], [8.042, 6.702, 21.787], [5.164, 8.622, 19.661], [9.763, 0.288, 20.274], [4.62, 9.999, 18.137], [8.039, 4.176, 21.982], [8.043, 9.425, 21.977], [1.265, 3.094, 18.48], [2.789, 6.663, 23.746], [4.966, 4.491, 17.213], [2.785, 1.409, 23.73], [1.038, 4.178, 21.987], [6.292, 6.661, 23.74], [1.489, 4.161, 14.186], [8.612, 3.904, 15.802], [4.534, 4.174, 21.977], [8.037, 2.705, 23.369], [9.786, 3.853, 23.802], [4.598, 1.545, 19.329], [2.676, 0.564, 19.879], [1.035, 6.705, 21.791], [9.661, 1.626, 16.638], [8.399, 7.224, 17.81], [0.949, 7.967, 18.298], [2.635, 5.48, 17.885], [2.382, 9.479, 18.354], [4.653, 5.276, 14.46], [7.118, 8.407, 16.803], [4.734, 1.345, 12.779], [3.917, 3.348, 19.307], [3.447, 3.807, 15.087], [4.071, 6.988, 15.266], [3.111, 8.372, 19.764], [10.13, 7.341, 16.571], [6.439, 2.148, 18.51], [7.95, 0.658, 14.868], [8.447, 5.297, 14.108], [6.504, 4.821, 14.929], [10.25, 4.761, 13.666], [9.412, 2.547, 19.204], [1.271, 8.652, 11.462]]}, "structure_after_r2SCAN": {"cell_angstrom": [10.5, 10.5, 29.0], "elements": "Si O O Si O O Si O O O O O O O O O O O Si Si O Si O O O O Si Si O O Si O O Si Si O Si O Si Si O O O O Si Si O O O O O O O Si Si O O O Si Si Si O O Si O O O Si O O O Si O O O O Hf O O O O Hf O O O O Hf O O O O O O Hf O Hf O O Hf O O O O Hf Hf Hf Hf Hf O Hf Hf Hf Hf O Hf Hf Hf O Hf O O O O Hf O Hf O O O O O O O O O O Hf O O Hf O Hf O O O O O O Zr Zr Hg Hg O O O O Zr O Hg Zr O O O Hg", "tags": "00100110100011011001000010011011101100100111100001101101110010010111010111121121111211222212122221221222112121112122112211122111221212221122211211111111111111111111", "positions_angstrom": [[9.808, 4.388, 5.994], [6.827, 3.411, 7.788], [10.291, 7.636, 11.659], [0.954, 9.727, 6.441], [6.502, 7.398, 5.445], [4.891, 6.711, 9.874], [2.936, 4.474, 9.185], [2.878, 5.903, 8.35], [8.426, 7.462, 9.802], [0.759, 0.532, 5.456], [5.803, 4.938, 5.997], [9.678, 7.114, 7.449], [3.519, 1.443, 14.494], [0.861, 1.066, 14.226], [9.866, 4.404, 7.608], [3.438, 8.587, 9.088], [1.008, 3.372, 13.079], [4.779, 7.23, 7.282], [6.358, 0.833, 6.429], [9.648, 1.057, 17.258], [8.28, 4.0, 5.6], [10.03, 7.358, 5.886], [0.396, 3.266, 5.501], [7.738, 0.859, 7.328], [6.043, 4.424, 10.329], [0.888, 8.255, 5.76], [6.811, 3.658, 6.191], [2.227, 10.917, 14.728], [5.48, 10.044, 10.315], [4.859, 0.7, 7.145], [10.307, 4.159, 9.172], [5.107, 5.933, 12.445], [10.334, 1.34, 11.794], [3.263, 0.778, 7.58], [5.813, 3.437, 9.054], [3.413, 4.77, 10.729], [3.914, 7.117, 8.625], [10.159, 9.804, 7.463], [2.538, 8.037, 14.631], [6.037, 6.415, 6.64], [4.265, 3.652, 8.606], [1.054, 4.43, 16.046], [5.944, 1.937, 9.605], [1.446, 3.825, 9.155], [4.909, 5.472, 10.912], [0.844, 1.93, 6.306], [7.196, 6.24, 7.799], [6.655, 10.052, 5.448], [10.175, 5.834, 5.319], [2.465, 9.523, 13.95], [10.098, 5.485, 10.076], [2.39, 1.992, 6.869], [3.078, 9.8, 11.4], [0.054, 2.084, 13.232], [7.415, 8.677, 5.842], [9.222, 0.406, 9.562], [9.412, 2.985, 9.931], [3.312, 0.704, 9.194], [9.21, 0.554, 7.975], [8.287, 7.394, 8.217], [9.174, 1.56, 10.695], [6.299, 2.237, 5.584], [8.869, 8.301, 5.198], [3.844, 9.876, 10.0], [10.222, 1.77, 7.506], [8.318, 6.036, 12.101], [2.472, 6.762, 13.57], [6.149, 0.96, 10.837], [7.6, 8.695, 7.485], [9.064, 2.489, 13.707], [2.43, 9.941, 7.109], [9.279, 6.624, 10.946], [5.992, 1.056, 20.207], [8.26, 11.399, 18.116], [6.213, 10.725, 15.604], [6.168, 10.161, 23.826], [6.577, 4.508, 16.773], [3.599, 2.678, 17.457], [2.67, 10.163, 23.828], [2.551, 10.689, 16.316], [7.678, 1.178, 11.337], [1.061, 7.096, 19.213], [10.424, 6.444, 17.597], [4.414, 7.758, 21.823], [5.859, 2.865, 15.828], [6.157, 6.098, 20.188], [4.413, 3.76, 23.4], [9.666, 7.722, 23.784], [0.916, 10.482, 22.014], [2.666, 4.908, 23.837], [1.304, 7.979, 15.632], [6.164, 2.467, 23.77], [0.536, 1.169, 18.201], [2.667, 1.098, 22.294], [0.909, 2.512, 21.815], [6.168, 1.098, 22.298], [4.412, 2.507, 21.814], [8.639, 7.704, 15.169], [9.668, 1.102, 22.3], [9.668, 10.165, 23.832], [9.736, 6.566, 20.147], [4.417, 10.48, 22.008], [7.917, 2.511, 21.818], [4.418, 9.014, 23.404], [0.63, 2.583, 19.735], [7.859, 2.14, 19.605], [0.914, 3.76, 23.404], [2.755, 4.576, 17.221], [6.161, 4.909, 23.827], [9.798, 4.462, 17.292], [7.902, 6.909, 19.414], [4.617, 1.406, 16.256], [7.919, 9.014, 23.405], [7.863, 5.394, 18.106], [6.165, 6.348, 22.303], [2.665, 6.349, 22.31], [4.352, 6.17, 19.26], [9.784, 10.247, 16.337], [0.917, 9.016, 23.409], [9.664, 2.469, 23.775], [6.453, 8.604, 19.731], [2.658, 6.514, 20.297], [5.399, 8.105, 18.714], [9.666, 6.352, 22.311], [7.92, 7.76, 21.822], [4.817, 9.75, 19.87], [9.647, 1.307, 20.307], [4.442, 10.911, 18.214], [7.917, 5.234, 22.017], [7.921, 10.483, 22.012], [1.167, 4.085, 18.523], [2.667, 7.721, 23.781], [4.882, 5.385, 17.392], [2.662, 2.467, 23.765], [0.916, 5.235, 22.022], [6.17, 7.718, 23.775], [1.438, 4.965, 14.176], [8.473, 4.662, 15.731], [4.412, 5.231, 22.012], [7.915, 3.762, 23.404], [9.664, 4.911, 23.837], [4.471, 2.499, 19.385], [2.546, 1.475, 19.912], [0.912, 7.763, 21.827], [9.606, 2.495, 16.567], [8.356, 8.186, 17.946], [0.798, 8.865, 18.321], [2.634, 6.464, 17.907], [2.156, 10.39, 18.342], [4.591, 6.108, 14.311], [7.08, 9.319, 16.814], [4.732, 1.366, 12.718], [3.739, 4.278, 19.433], [3.372, 4.762, 15.137], [4.06, 7.835, 15.184], [2.995, 9.214, 19.699], [10.02, 8.19, 16.513], [6.291, 3.094, 18.6], [7.777, 1.359, 14.738], [8.354, 6.053, 14.158], [6.357, 5.725, 15.037], [10.303, 5.878, 14.092], [9.304, 3.466, 19.104], [1.326, 8.813, 11.52]]}, "run_times": ["melt and quench of 2 cells with the learned potential PET-MAD, 64 runs (164 atoms): 2,432 to 6,068 s each on 4 vCPUs (AMD EPYC, Intel Xeon).", "r²SCAN relaxation, 117 runs (164 atoms): 139 to 2,108 s each on 16 vCPUs (AMD EPYC, Intel Xeon).", "HSE06 single point, 2 runs (164 atoms): 415 to 482 s each on 16 vCPUs (AMD EPYC)."]}